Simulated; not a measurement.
{"formula": "InP", "space_group": "F-43m", "property": "the elastic constants, and the bulk, shear and Young's moduli", "method": {"name": "small strains, starting from the crystal as relaxed in r²SCAN+rVV10", "program": "our DFT code", "run_in": "r²SCAN+rVV10", "as_run": ["Our DFT code strained the relaxed crystal, in r²SCAN+rVV10."], "in_general": "The cell is strained slightly along each independent direction, its atoms are relaxed, and the elastic constants are read from the stresses, in the ground state's own method and magnetic order. The moduli are Hill's means for a dense polycrystal at 0 K. They say how a perfect crystal gives at first, and nothing of when it yields or breaks. Our DFT code, VASP or ABINIT gives the forces and stresses, and our own scripts fit the constants to them. Outside our DFT code they also relax the atoms, and they correct VASP's stress for its cutoff."}, "notes": ["Our DFT code strained the relaxed crystal, in r²SCAN+rVV10."], "values": {"bulk_modulus_in_GPa": 71, "shear_modulus_in_GPa": 34, "Young's_modulus_in_GPa": 88}, "structure": {"cell": {"a": 5.886}, "sites": [["In", "4a", 0, 0, 0], ["P", "4c", 0.25, 0.25, 0.25]], "relaxed_in": "r²SCAN+rVV10", "starting_structure": "a measured one from the Crystallography Open Database"}, "notes_on_the_results": {"notes": ["Elastic constants in GPa (atoms relaxed under strains of about 1%): C₁₁ = 99.7, C₁₂ = 56.2, C₄₄ = 45.7.", "A polycrystal, by Hill's mean: bulk modulus 70.7 GPa, shear modulus 33.9 GPa, Young's modulus 87.7 GPa, Poisson's ratio 0.29."]}, "run_times": {"this_calculation": ["Our DFT code, r²SCAN+rVV10 relaxation in a fixed cell for the elastic constants, 2 runs (2 atoms, 7×7×7 k-mesh, 3 steps): 12 to 14 s each on 4 vCPUs (Intel Xeon)."]}}